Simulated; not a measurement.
{"about": "The threshold displacement energy is the least kinetic energy that one atom of a crystal has to be given for a defect to be left behind. It decides which ions and electrons damage the crystal in plasma etching, ion implantation and electron microscopy, and it depends strongly on the direction of the kick.", "case": "C, bonded to 4 C, in C (diamond structure), kicked in one direction (about 3° off [1 1 0], 37° from pointing at a bonded neighbour)", "series": ["Displacing C, bonded to 4 C, in C (diamond structure), as the kick's direction (indexed in cubic axes) changes", "Displacing an atom A, bonded to 4 A, in crystals A of the diamond structure, with the kick's direction fixed (about 3° off [1 1 0], 37° from pointing at a bonded neighbour), as the crystal changes"], "method": "Born–Oppenheimer molecular dynamics in r²SCAN, in VASP (plane waves to 400 eV, the PAW files C_GW_new, the Γ point alone, no spin, and Gaussian smearing of 0.1 eV), in a cell of 184 atoms at the lattice constants of r²SCAN. One atom of the relaxed crystal is given the kick, and our own velocity Verlet integrator moves the atoms on VASP's forces. Friction on the half of the atoms that lie farthest from the kick stands in for the rest of the crystal. A trajectory ends once every atom is back on a site of its own element, though not necessarily its first one, or once the damage has stopped changing. What is left is then relaxed, and counts as damage if an atom is still out of place and the cell lies over 0.5 eV above the perfect one. The kick is raised in strides of 20%, or more while no atom gets far, and the first stride that leaves damage is halved. Where an atom first went over 1.8 bonds and came back, at under two thirds of the threshold, the kicks 9.5% on either side are tried too.", "limits": "The nuclei are classical and start at rest, with no thermal or zero-point motion, which would blur the threshold. The electrons stay in their lowest state without spin, so excited states and doping play no part. The cell as a whole is neutral, though a vacancy and an interstitial in it can take opposite charges. Damage counts as lasting if it's still there at the end, however small the barrier to its healing, so much of it may not survive at room temperature. A stronger kick doesn't always leave more damage, and a narrow window of damage can be missed between the kicks that were tried, or below them.", "tests_of_the_method": "The cell's size, the friction and the rules for ending a trajectory were tested without DFT, on 180 thresholds in eight classical models of Si, diamond, SiC, GaN, CdTe, quartz and MgO, against longer runs in cells of about 4,000 atoms with no friction, and with the damage relaxed in both. Of the thresholds for any damage, 60% were the same and 86% within 20%, but 8% differed by over a factor of 1.5, and those for a vacancy and an interstitial did about as well. In the same models a search in steps of 9.5% found a lower window of damage in a tenth of the cases, a median 30% lower. The PAW files' errors at short range are from two free atoms' energy in r²SCAN, in VASP at 400 eV, less that with all electrons, in PySCF. Of 24 relaxed vacancy–interstitial pairs that were drawn at random (in Al2O3, AlN, GaAs, Ge, MgO, Si3N4, SiC, SiGe, SiO2), and run for 0.5 ps at about 250 K, 24 lasted. ", "lab_check": "In tetrahedral semiconductors this method passed its check against measurements. It sets r²SCAN's least threshold for a vacancy and an interstitial, over 10 to 16 directions, against one study's least threshold for each atom, as measured by irradiation with electrons: Si in Si, 10.4 against 12.9 eV (−19%, Loferski and Rappaport, Phys. Rev. 111, 432 (1958)); Ge in Ge, 9.52 against 14.5 eV (−34%, Loferski and Rappaport, Phys. Rev. 111, 432 (1958)); C in diamond, 31.1 against 35 eV (−11%, Phys. Rev. B 14, 3690 (1976)); C in SiC (3C), 18 against 21 eV (−14%, Limoge, C. R. Physique 9, 370 (2008)); As in GaAs, 10.4 against 10 eV (+4%, Barry et al., IEEE Trans. Nucl. Sci. 37, 1726 (1990)); P in InP, 10.4 against 8 eV (+30%, Massarani and Bourgoin, Phys. Rev. B 34, 2470 (1986)); Ga in GaN, 23.7 against 19 eV (+25%, IEEE Trans. Nucl. Sci. (2002)). The median error is 19%, against a pass mark of 25%. Of the 13 pairs whose measured values differ by a factor of 1.5 or more, 11 are in the right order, against a mark of 80%, and the error in their log ratios is 32% of those ratios' size, against a mark of 50%. Our rule for an empty site was changed after InP's first results had been seen. That is 7 of the 14 atoms that were planned, and the rest were left out for their cost and their little use in chips. Indium in InP wasn't among them, as its two measurements disagree (3 to 4 eV, and 6.7), but our 10.4 eV is at least 55% over both, and with 6.7 the pairs' order would just miss its mark. Our damage may be among any element and has to last only a picosecond or less, whereas a measurement is put down to one element, and sees only defects that last far longer.", "crystal_in_r²SCAN": {"name": "C (diamond structure)", "axes_in_which_directions_are_indexed_Å": {"a": [3.558, 0.0, 0.0], "b": [0.0, 3.558, 0.0], "c": [0.0, 0.0, 3.558]}, "volume_per_atom_Å³": 5.63, "masses_Da": {"C": 12.01}, "shortest_distance_between_the_supercell's_images_Å": 11.0, "the_struck_atom's_bonds_Å": {"C": [1.54, 1.54, 1.54, 1.54]}, "the_struck_atom's_Bader_charge": 0.0, "mean_Bader_charges": {"C": 0.0}}, "direction": {"name": "about 3° off [1 1 0], 37° from pointing at a bonded neighbour", "unit_vector": [0.737, 0.675, -0.028], "atoms_near_its_line": [{"element": "C", "ahead_Å": 1.23, "aside_Å": 0.93}, {"element": "C", "ahead_Å": 2.51, "aside_Å": 0.13}, {"element": "C", "ahead_Å": 2.59, "aside_Å": 1.41}, {"element": "C", "ahead_Å": 3.74, "aside_Å": 1.01}]}, "threshold_displacement_energy_in_r²SCAN": {"for_any_lasting_damage": {"eV": 59.0, "between_eV": [56.3, 61.6]}, "for_a_vacancy_and_an_interstitial": {"eV": 59.0, "between_eV": [56.3, 61.6]}, "about": "Each is the middle of the two kicks that it lies between. The second needs an empty site: one that is left over when as many sites as possible are each given an atom of their own, within 0.8 of their shortest bond, or 0.65 for an atom of another element that has a nearer site. The second is usually sought up to three times the first, or 153 eV. The first also counts switched bonds and swapped atoms, if they cost over 0.5 eV. Either counts damage among any of the crystal's elements, and not only the struck one."}, "kicks_tried_in_r²SCAN": [{"kick_eV": 11.9, "outcome": "no damage: the crystal healed", "farthest_move_of_the_struck_atom_Å": 0.84, "most_kinetic_energy_of_another_atom_eV": 1.8, "fs": 40, "steps": 26, "drift_in_energy_as_percent_of_the_kick": 0.9}, {"kick_eV": 17.2, "outcome": "no damage: the crystal healed", "farthest_move_of_the_struck_atom_Å": 1.13, "most_kinetic_energy_of_another_atom_eV": 2.4, "fs": 42, "steps": 32, "drift_in_energy_as_percent_of_the_kick": 1.2}, {"kick_eV": 20.6, "outcome": "no damage: the crystal healed", "farthest_move_of_the_struck_atom_Å": 1.32, "most_kinetic_energy_of_another_atom_eV": 2.7, "fs": 43, "steps": 36, "drift_in_energy_as_percent_of_the_kick": 0.9}, {"kick_eV": 24.8, "outcome": "no damage: the crystal healed", "farthest_move_of_the_struck_atom_Å": 1.52, "most_kinetic_energy_of_another_atom_eV": 3.2, "fs": 45, "steps": 40, "drift_in_energy_as_percent_of_the_kick": 0.9}, {"kick_eV": 29.7, "outcome": "no damage: the crystal healed", "farthest_move_of_the_struck_atom_Å": 1.74, "most_kinetic_energy_of_another_atom_eV": 4.2, "fs": 65, "steps": 52, "drift_in_energy_as_percent_of_the_kick": -0.3}, {"kick_eV": 35.7, "outcome": "no damage: the crystal healed", "farthest_move_of_the_struck_atom_Å": 2.58, "most_kinetic_energy_of_another_atom_eV": 3.9, "fs": 189, "steps": 104, "drift_in_energy_as_percent_of_the_kick": 2.8}, {"kick_eV": 42.8, "outcome": "no damage: the crystal healed, after 3 C atoms had changed places", "farthest_move_of_the_struck_atom_Å": 3.22, "most_kinetic_energy_of_another_atom_eV": 6.5, "fs": 217, "steps": 119, "drift_in_energy_as_percent_of_the_kick": -0.7}, {"kick_eV": 51.4, "outcome": "no damage: the crystal healed, after 3 C atoms had changed places", "farthest_move_of_the_struck_atom_Å": 3.5, "most_kinetic_energy_of_another_atom_eV": 10.7, "fs": 90, "steps": 83, "drift_in_energy_as_percent_of_the_kick": -0.7}, {"kick_eV": 56.3, "outcome": "no damage: the crystal healed, after 2 C atoms had changed places", "farthest_move_of_the_struck_atom_Å": 3.58, "most_kinetic_energy_of_another_atom_eV": 13.3, "fs": 114, "steps": 98, "drift_in_energy_as_percent_of_the_kick": -0.3}, {"kick_eV": 61.6, "outcome": "damage (empty sites: 2 C; atoms between sites or sharing one: 4 C)", "farthest_move_of_the_struck_atom_Å": 4.16, "most_kinetic_energy_of_another_atom_eV": 16.0, "stored_energy_eV": 25.61, "fs": 237, "steps": 155, "drift_in_energy_as_percent_of_the_kick": -0.3}], "course_of_the_weakest_damaging_kick_in_r²SCAN": {"kick_eV": 61.6, "columns": ["fs", "the struck atom's distance from its site, Å", "its kinetic energy, eV", "the cell's potential energy, eV"], "rows": [[2.15, 0.66, 51.4, 9.99], [3.27, 0.96, 43.68, 16.21], [4.9, 1.38, 37.5, 19.09], [7.16, 1.83, 17.69, 32.25], [10.89, 2.27, 10.04, 34.98], [16.48, 2.87, 6.96, 38.31], [24.48, 3.55, 2.65, 51.89], [35.74, 3.77, 1.1, 46.86], [54.3, 4.01, 0.06, 42.35], [81.19, 4.14, 0.31, 43.44], [121.4, 3.67, 0.75, 41.25], [180.97, 3.84, 0.53, 35.59]], "highest_potential_energy": {"eV": 52.56, "as_percent_of_the_kick": 85, "fs": 25.7, "the_struck_atom's_distance_from_its_site_Å": 3.61}, "most_kinetic_energy_of_another_atom": {"element": "C", "eV": 16.04, "fs": 8.8}, "closest_approaches_Å": {"C–C": 0.95}, "error_of_the_PAW_files_for_two_free_atoms_that_close_as_percent_of_the_kick": {"C–C": 0.1}}, "what_it_leaves_in_r²SCAN": {"kick_eV": 61.6, "the_struck_atom_ends": "sharing a site of C with an atom of C, 3.8 Å from its start", "empty_sites": [{"element": "C", "from_the_struck_atom's_site_Å": 0.0}, {"element": "C", "from_the_struck_atom's_site_Å": 3.88}], "atoms_out_of_place": 4, "those_atoms": [{"atom": "the struck C (number 0)", "moved_Å": 3.85, "nearest_site": "C", "from_that_site_Å": 0.84, "from_the_nearest_empty_site_or_its_periodic_image_Å": 2.41, "shares_that_site_with_number": 42, "neighbours_Å": [["C", 1.34], ["C", 1.46], ["C", 1.49], ["C", 1.57]]}, {"atom": "another C (number 76)", "moved_Å": 1.75, "nearest_site": "C", "from_that_site_Å": 0.93, "from_the_nearest_empty_site_or_its_periodic_image_Å": 1.3, "shares_that_site_with_number": 78, "neighbours_Å": [["C", 1.36], ["C", 1.44], ["C", 1.57]]}, {"atom": "another C (number 78)", "moved_Å": 0.72, "nearest_site": "C", "from_that_site_Å": 0.72, "from_the_nearest_empty_site_or_its_periodic_image_Å": 1.4, "shares_that_site_with_number": 76, "neighbours_Å": [["C", 1.36], ["C", 1.51], ["C", 1.55], ["C", 1.73]]}, {"atom": "another C (number 42)", "moved_Å": 0.6, "nearest_site": "C", "from_that_site_Å": 0.6, "from_the_nearest_empty_site_or_its_periodic_image_Å": 3.06, "shares_that_site_with_number": 0, "neighbours_Å": [["C", 1.34], ["C", 1.4], ["C", 1.43]]}], "atoms_that_took_a_like_atom's_site": 1, "stored_energy_eV": 25.61, "stored_as_percent_of_the_kick": 42}, "energies_by_method": {"about": "Single points in VASP, without spin, on the r²SCAN structures from the kick of 61.6 eV, each less the perfect cell's energy in the same method. They show how far the methods agree on the energies behind the threshold, and aren't thresholds themselves.", "potential_energy_of_its_highest_frame": {"r²SCAN": {"eV": 52.56}, "PBEsol": {"eV": 49.93, "percent_over_r²SCAN": -5.0}, "RPBE": {"eV": 50.73, "percent_over_r²SCAN": -3.5}, "HSE06": {"eV": 53.7, "percent_over_r²SCAN": 2.2}, "with_other_settings": {"r²SCAN on four k-points": {"eV": 52.61, "percent_over_r²SCAN": 0.1}, "r²SCAN at 900 eV, with the PAW files C_h_GW": {"eV": 52.47, "percent_over_r²SCAN": -0.2}}, "the_methods_agree_on_its_sign": true}, "energy_stored_in_the_relaxed_damage": {"r²SCAN": {"eV": 25.61}, "PBEsol": {"eV": 24.4, "percent_over_r²SCAN": -4.7}, "RPBE": {"eV": 24.89, "percent_over_r²SCAN": -2.8}, "HSE06": {"eV": 26.58, "percent_over_r²SCAN": 3.8}, "with_other_settings": {"r²SCAN on four k-points": {"eV": 25.94, "percent_over_r²SCAN": 1.3}, "r²SCAN at 900 eV, with the PAW files C_h_GW": {"eV": 25.6, "percent_over_r²SCAN": 0.0}}, "the_methods_agree_on_its_sign": true}, "spin": "In r²SCAN, from parallel moments on the atoms around the damage, spin lowers its energy by 0.59 eV (2%), with a net moment of 2.0 μB."}, "projectiles_from_r²SCAN's_threshold_for_any_damage": {"about": "The least energy with which each could hand a free atom of this element 59.0 eV, in one head-on collision. These aren't a real ion's thresholds: it loses energy on its way in and pushes on several atoms at once, but in a compound can hand on more by way of another element's atom.", "ions_eV": {"H": 206.0, "He": 78.7, "B": 59.2, "F": 62.2, "Ar": 83.0, "As": 124.0, "Xe": 192.0}, "electron_keV": 258.0}, "repeats": [{"method": "r²SCAN as above, in steps of 9.5% down to half the threshold, to see whether the search had passed over a window of damage", "kicks_that_left_no_damage_eV": [29.7, 32.6, 35.7, 39.1, 42.8, 46.9, 51.4, 56.3], "kicks_that_left_damage_eV": []}], "structures": {"about": "Lengths are in Å, positions are Cartesian, and atoms are counted from 0.", "primitive_cell": {"symbols": ["C", "C"], "cell": [[0.0, 1.7788, 1.7788], [1.7788, 0.0, 1.7788], [1.7788, 1.7788, 0.0]], "positions": [[2.6682, 2.6682, 2.6682], [0.0, 0.0, 0.0]]}, "struck_atom_of_the_primitive_cell": 0, "supercell_in_primitive_vectors": [[-5, 2, 3], [3, 3, -2], [-4, 2, -2]], "struck_atom_of_the_supercell": {"number": 0, "starts_at": [11.562, -9.783, -4.447]}, "supercell_after_the_kick_of_61.6_eV": {"symbols": ["C", "C", "C", "C", "C", "C", "C", "C", "C", "C", "C", "C", "C", "C", "C", "C", "C", "C", "C", "C", "C", "C", "C", "C", "C", "C", "C", "C", "C", "C", "C", "C", "C", "C", "C", "C", "C", "C", "C", "C", "C", "C", "C", "C", "C", "C", "C", "C", "C", "C", "C", "C", "C", "C", "C", "C", "C", "C", "C", "C", "C", "C", "C", "C", "C", "C", "C", "C", "C", "C", "C", "C", "C", "C", "C", "C", "C", "C", "C", "C", "C", "C", "C", "C", "C", "C", "C", "C", "C", "C", "C", "C", "C", "C", "C", "C", "C", "C", "C", "C", "C", "C", "C", "C", "C", "C", "C", "C", "C", "C", "C", "C", "C", "C", "C", "C", "C", "C", "C", "C", "C", "C", "C", "C", "C", "C", "C", "C", "C", "C", "C", "C", "C", "C", "C", "C", "C", "C", "C", "C", "C", "C", "C", "C", "C", "C", "C", "C", "C", "C", "C", "C", "C", "C", "C", "C", "C", "C", "C", "C", "C", "C", "C", "C", "C", "C", "C", "C", "C", "C", "C", "C", "C", "C", "C", "C", "C", "C", "C", "C", "C", "C", "C", "C"], "cell": [[8.894, -3.5576, -5.3364], [1.7788, 1.7788, 10.6728], [0.0, -10.6728, -3.5576]], "positions": [[14.43, -7.66, -5.89], [8.88, -12.46, -7.1], [9.78, -9.8, -2.66], [7.09, -12.5, -5.28], [11.53, -7.99, -2.64], [8.88, -10.69, -5.32], [11.57, -9.77, -0.89], [8.94, -12.45, -3.53], [8.01, -8.02, -2.66], [5.32, -10.69, -5.33], [9.78, -6.24, -2.66], [7.11, -8.91, -5.32], [11.54, -4.42, -2.68], [8.89, -7.13, -5.33], [9.79, -8.03, -0.88], [7.09, -10.72, -3.53], [11.57, -6.22, -0.9], [8.88, -8.92, -3.55], [11.58, -8.02, 0.87], [8.88, -10.69, -1.76], [6.22, -8.0, -0.89], [3.52, -10.64, -3.58], [8.08, -6.27, -0.88], [5.34, -8.9, -3.56], [9.83, -4.46, -0.89], [7.12, -7.11, -3.54], [11.57, -2.66, -0.9], [8.91, -5.34, -3.56], [8.0, -8.01, 0.89], [5.33, -10.7, -1.8], [9.85, -6.28, 0.89], [7.11, -8.91, -1.78], [11.57, -4.45, 0.87], [8.92, -7.15, -1.77], [9.78, -8.03, 2.67], [7.11, -10.68, 0.0], [11.56, -6.24, 2.65], [8.89, -8.9, 0.01], [11.54, -8.04, 4.45], [8.89, -10.67, 1.8], [4.37, -6.27, -0.92], [1.77, -8.88, -3.57], [6.81, -4.44, -0.75], [3.56, -7.12, -3.57], [8.1, -2.67, -0.84], [5.33, -5.32, -3.54], [9.82, -0.86, -0.88], [7.1, -3.57, -3.52], [4.42, -7.97, 0.87], [1.77, -10.65, -1.78], [6.22, -6.18, 0.87], [3.56, -8.91, -1.8], [8.28, -4.55, 0.98], [5.34, -7.11, -1.79], [9.84, -2.66, 0.91], [7.24, -5.36, -1.76], [11.57, -0.86, 0.88], [8.94, -3.56, -1.77], [6.22, -7.99, 2.65], [3.56, -10.67, -0.01], [8.05, -6.26, 2.68], [5.34, -8.89, -0.01], [9.86, -4.46, 2.72], [7.11, -7.1, -0.01], [11.56, -2.65, 2.67], [9.02, -5.4, 0.01], [8.0, -8.02, 4.46], [5.33, -10.67, 1.77], [9.79, -6.25, 4.46], [7.11, -8.89, 1.78], [11.56, -4.45, 4.46], [8.92, -7.14, 1.78], [9.77, -8.04, 6.24], [7.09, -10.67, 3.57], [11.57, -6.27, 6.23], [8.88, -8.91, 3.57], [5.43, -3.03, 0.59], [1.76, -7.13, -1.79], [6.58, -3.13, 1.31], [3.5, -5.35, -1.81], [8.01, -0.93, 0.91], [5.08, -3.48, -1.8], [4.45, -6.18, 2.65], [1.78, -8.89, 0.0], [6.47, -4.33, 2.55], [3.58, -7.19, -0.12], [8.13, -2.66, 2.76], [5.07, -5.37, 0.06], [9.8, -0.88, 2.68], [7.5, -3.66, 0.19], [6.25, -6.19, 4.41], [3.56, -8.87, 1.76], [8.05, -4.45, 4.48], [5.33, -7.08, 1.76], [9.81, -2.66, 4.48], [7.24, -5.36, 1.78], [11.55, -0.87, 4.45], [9.03, -3.58, 1.85], [8.01, -6.23, 6.24], [5.32, -8.87, 3.54], [9.8, -4.45, 6.25], [7.13, -7.12, 3.55], [11.56, -2.66, 6.23], [8.93, -5.35, 3.58], [2.6, -2.66, 0.89], [-0.01, -5.36, -1.79], [4.37, -0.87, 0.87], [1.73, -3.55, -1.82], [6.22, 0.87, 0.89], [3.42, -1.71, -1.85], [4.37, -2.57, 2.65], [1.68, -5.32, -0.1], [6.24, -0.93, 2.66], [3.37, -3.58, -0.02], [8.0, 0.88, 2.68], [5.11, -1.79, -0.07], [4.48, -4.41, 4.4], [1.72, -7.15, 1.84], [6.25, -2.68, 4.43], [3.58, -5.22, 1.92], [8.01, -0.89, 4.46], [4.06, -4.66, 0.82], [9.78, 0.89, 4.45], [7.19, -1.86, 1.87], [4.45, -6.22, 6.21], [1.8, -8.88, 3.57], [6.23, -4.44, 6.23], [3.57, -7.09, 3.55], [8.0, -2.67, 6.24], [5.37, -5.26, 3.48], [9.77, -0.89, 6.25], [7.22, -3.55, 3.59], [11.55, 0.88, 6.22], [8.95, -1.76, 3.6], [6.23, -6.23, 7.99], [3.53, -8.86, 5.33], [8.01, -4.42, 8.04], [5.34, -7.09, 5.31], [9.83, -2.67, 8.0], [7.13, -5.33, 5.34], [11.57, -0.88, 8.01], [8.92, -3.56, 5.36], [4.45, 0.88, 2.65], [1.75, -1.76, 0.0], [4.45, -0.89, 4.44], [1.75, -3.57, 1.79], [6.22, 0.89, 4.44], [3.51, -1.75, 1.77], [4.44, -2.67, 6.2], [1.77, -5.34, 3.57], [6.21, -0.89, 6.22], [3.58, -3.52, 3.53], [7.99, 0.89, 6.24], [5.34, -1.8, 3.52], [4.42, -4.46, 7.98], [1.78, -7.1, 5.34], [6.14, -2.67, 7.98], [3.58, -5.33, 5.31], [7.95, -0.91, 8.05], [5.35, -3.55, 5.32], [9.76, 0.86, 8.04], [7.12, -1.78, 5.34], [2.65, 2.66, 2.65], [0.0, 0.01, 0.02], [4.44, 0.91, 6.21], [1.79, -1.78, 3.55], [4.38, -0.87, 7.95], [1.81, -3.59, 5.33], [6.19, 0.91, 7.99], [3.56, -1.78, 5.32], [4.34, -2.7, 9.75], [1.78, -5.35, 7.11], [5.96, -0.8, 9.67], [3.56, -3.57, 7.09], [7.96, 0.84, 9.81], [5.29, -1.78, 7.08], [4.44, 2.69, 7.99], [1.81, 0.0, 5.33], [4.39, 0.93, 9.76], [1.81, -1.8, 7.12], [6.22, 2.68, 9.77], [3.53, 0.01, 7.08], [4.43, 2.68, 11.54], [1.81, 0.0, 8.92]]}}, "run_times": ["r²SCAN relaxation of the crystal's own cell in VASP (2 atoms): 37 s on 16 vCPUs (AMD EPYC).", "r²SCAN relaxation in VASP (184 atoms): 259 s on 32 vCPUs (AMD EPYC).", "a leg of a r²SCAN trajectory in VASP, 22 runs (184 atoms): 213 to 3,683 s each on 32 vCPUs (AMD EPYC, Intel Xeon).", "r²SCAN relaxation after a trajectory, in VASP (184 atoms): 988 s on 32 vCPUs (AMD EPYC).", "single points in VASP (r²SCAN, PBEsol, RPBE), 3 runs (184 atoms): 99 to 309 s each on 32 vCPUs (AMD EPYC).", "single point in VASP (r²SCAN), 7 runs (184 atoms): 162 to 688 s each on 32 vCPUs (AMD EPYC, Intel Xeon).", "single points in VASP (r²SCAN, HSE06), 3 runs (184 atoms): 513 to 986 s each on 32 vCPUs (AMD EPYC).", "r²SCAN single point in VASP, with Bader's charges by critic2 (184 atoms): 113 s on 32 vCPUs (AMD EPYC)."]}